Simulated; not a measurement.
{"material": "amorphous TiO₂", "defect": "Ba in place of Ti", "method": "These results are calculated by density functional theory, in the hybrid HSE06 unless a key names another functional. The film is modelled by 6 periodic cells, with no surface, which were chosen from 8 for a low energy and a wide gap. First the learned potential PET-MAD-S 1.6 quenched them from the melt at about 50 K/ps, with springs to keep hot anions from pairing. r²SCAN then aged each by keeping whichever of over 100 local disturbances lowered it, and r²SCAN+rVV10 relaxed it to zero stress. Plain r²SCAN then relaxed its atoms once more. Each site is a random Ti atom of a cell. The film only relaxes about the defect, and isn't melted or annealed with it, so an impurity that was there during growth may be bonded otherwise. Our plane-wave PAW DFT code relaxed each charge at fixed volume and spin, first in r²SCAN (500 eV) from distorted starts and from the neighbouring charges' structures, and then in HSE06 (450 eV) from the best of those, at Γ. Spin–orbit coupling and zero-point motion are left out. Charged cells have Kumagai and Oba's correction, and vertical levels that of Gake et al., both in our own code, with the film's dielectric constants from perturbation theory in r²SCAN, at Γ in one to three of its cells.", "known_error": "In our tests, mostly on vacancies, H and main-group guests in oxides and nitrides, a site's thermodynamic level in HSE06 moved by 0.05 eV in VASP at the same structures (root mean square), by 0.2 in a cell four times as large, and by 0.2 with 60% more starts, which moved a mean of six sites by 0.1. Most hardly moved, and a few by 1 eV or more. Those starts moved HSE06's vertical levels by 0.4 eV, and formation energies in both HSE06 and r²SCAN by 0.2, apart from two sites in Si₃N₄. Where we compared them, HSE06's gaps of such cells lay from about 1.5 eV under measured ones (SiO₂ and AlN) to about 1 over (Nb₂O₅), so whether a level near an edge is in a real film's gap isn't settled.", "check_against_measurements": "In HSE06, eleven vertical levels in amorphous oxides were 0.9 eV from measured absorption, photoemission and detrapping energies (root mean square), which misses our bar of 0.6, though an absorption also has the attraction that these leave out. The error in a change was 1.2 eV, against 2.1 for predicting none. HSE06's thermodynamic levels in two silicate glasses failed against redox potentials in melts: under 80% of pairs were in order, and changes were worse than predicting none. A melt compensates each charge and these cells don't, and the errors follow the defect's charge, by about 1 eV for each unit.", "definitions": "A level is the Fermi level at which two relaxed charges are equal in energy, whatever barrier lies between them. A vertical level keeps the atoms of its first charge, and has no attraction between electron and hole. Each method's edges are its own highest filled and lowest empty levels of the same cell with nothing added. They can be tail states, and they and the film's own traps can lie on the miscoordinated atoms that a fast quench leaves. U is the level at which a charge gains an electron less that at which it loses one. It is given only at sites where every carrier is on or beside the defect, and the spin on the Ba changes in both steps with no bond between anions made or broken, so its mean needn't be the difference of the mean levels. A carrier counts as spread if under about half of it lies in a sphere of 15 atoms' volume. So small a cell can't hold a shallow, hydrogen-like state. A state with no unpaired electron is spin-restricted. Each method has its own state of each charge, which is the lowest that it found, except that one with a spread carrier has to be 0.7 eV lower to count, and one with a carrier trapped elsewhere 0.5 eV. Charges that weren't tried can be lower, as the film itself can trap further carriers. A bond is any contact within 0.45 Å of the covalent radii's sum that no third atom bridges at over 80°. Formation energies have the Fermi level at the method's own valence edge, and exchange atoms with bcc Ba and ω-Ti. They leave out what the glass itself gained, where undoing the defect shows a gain. If the Ba held all the change, its formal valence would be the charge plus 4. An atom's spin or share is that in its Voronoi cell.", "charges_tried": ["0", "−1", "−2"], "site": "5 of 6", "place_angstrom": [10.46, 6.39, 7.28], "bonds_of_the_Ti_that_was_there_in_r2scan": "O at 1.84, O at 1.90, O at 1.93, O at 1.96, O at 1.97, O at 2.21 Å", "the_host_cells_atoms_by_number_of_bonds_in_r2scan": {"O": {"2": 16, "3": 49, "4": 7}, "Ti": {"5": 12, "6": 21, "7": 3}}, "structure_before_relaxing_made_from_the_r2scan_host": {"lattice_angstrom": [[10.598, 0.088, -0.123], [0.089, 10.547, -0.091], [-0.128, -0.089, 11.126]], "positions_angstrom": {"O1": [3.13, 9.48, 5.54], "O2": [3.75, 8.34, 9.42], "O3": [0.63, 1.91, 8.08], "O4": [7.34, 2.26, 3.4], "O5": [7.53, 2.37, 9.15], "O6": [6.27, 10.16, 5.37], "O7": [8.81, 9.53, 0.02], "O8": [8.12, 7.13, 4.63], "O9": [8.92, 0.26, 5.01], "O10": [9.63, 1.46, 10.42], "O11": [5.44, 4.07, 9.72], "O12": [1.95, 5.38, 2.14], "O13": [6.67, 7.08, 6.96], "O14": [5.39, 8.2, 3.67], "O15": [3.64, 4.04, 0.66], "O16": [0.79, 0.66, 3.8], "O17": [9.02, 5.43, 6.49], "O18": [6.1, 1.52, 6.97], "O19": [10.34, 7.64, 5.94], "O20": [7.91, 5.31, 10.35], "O21": [2.17, 3.1, 3.22], "O22": [5.11, 6.12, 11.08], "O23": [2.23, 6.89, 5.01], "O24": [5.13, 3.42, 3.04], "O25": [3.52, 4.98, 4.67], "O26": [7.21, 5.79, 2.03], "O27": [8.35, 9.03, 6.47], "O28": [0.64, 10.0, 6.58], "O29": [6.01, 10.56, 2.42], "O30": [3.5, 0.93, 7.66], "O31": [9.66, 4.08, 8.82], "O32": [0.9, 4.98, 6.38], "O33": [2.56, 6.31, 10.87], "O34": [4.18, 6.16, 2.51], "O35": [1.37, 2.35, 0.89], "O36": [4.38, 1.67, 1.07], "O37": [5.25, 1.43, 9.38], "O38": [9.12, 7.21, 8.45], "O39": [0.69, 5.95, 9.11], "O40": [3.6, 5.98, 8.48], "O41": [7.16, 1.04, 0.64], "O42": [3.0, 0.09, 2.86], "O43": [9.89, 7.13, 0.0], "O44": [0.43, 8.78, 4.14], "O45": [6.05, 5.76, 4.3], "O46": [0.76, 10.27, 1.14], "O47": [2.78, 3.23, 9.5], "O48": [1.81, 7.35, 7.38], "O49": [5.58, 9.85, 10.35], "O50": [8.08, 4.43, 4.51], "O51": [7.53, 10.13, 8.44], "O52": [6.28, 7.63, 9.26], "O53": [3.29, 3.84, 7.0], "O54": [4.33, 6.8, 6.23], "O55": [10.52, 4.6, 0.42], "O56": [8.95, 1.49, 7.19], "O57": [2.75, 0.55, 10.2], "O58": [6.61, 8.27, 1.22], "O59": [4.0, 8.55, 0.94], "O60": [9.91, 2.73, 2.27], "O61": [2.97, 8.24, 3.13], "O62": [1.12, 8.0, 1.58], "O63": [0.93, 8.61, 9.83], "O64": [8.27, 8.79, 3.0], "O65": [1.73, 1.91, 5.9], "O66": [6.5, 4.29, 7.0], "O67": [9.08, 0.44, 2.24], "O68": [4.9, 9.3, 7.54], "O69": [9.97, 2.68, 5.0], "O70": [6.81, 3.5, 1.24], "O71": [4.1, 1.34, 4.84], "O72": [-0.13, 4.94, 3.57], "Ti73": [7.53, 0.26, 6.55], "Ti74": [-0.62, 4.42, 5.19], "Ti75": [2.81, 5.58, 6.51], "Ti76": [0.62, 4.04, 2.14], "Ti77": [2.39, 1.54, 4.17], "Ti78": [2.83, 2.16, 11.14], "Ti79": [10.36, 1.41, 0.96], "Ti80": [6.63, 4.93, 0.08], "Ti81": [4.56, 0.14, 6.1], "Ti82": [7.0, 7.32, 3.13], "Ti83": [5.91, 1.85, 1.92], "Ti84": [4.88, 7.5, 7.9], "Ti85": [9.0, 1.65, 3.63], "Ti86": [9.2, 8.66, 4.8], "Ti87": [9.77, 5.48, 10.18], "Ti88": [9.52, 2.36, 8.8], "Ti89": [4.16, 10.36, 9.14], "Ti90": [2.43, 2.4, 7.66], "Ti91": [1.58, 8.54, 5.8], "Ti92": [3.72, 4.79, 10.17], "Ti93": [6.8, 0.66, 9.95], "Ti94": [6.84, 4.29, 3.14], "Ti95": [7.78, 9.87, 1.47], "Ti96": [1.46, 9.57, 2.8], "Ti97": [2.67, 6.98, 1.54], "Ti98": [10.57, 8.75, 0.02], "Ti99": [7.19, 5.58, 5.88], "Ti100": [4.5, 9.42, 2.48], "Ti101": [0.01, 1.09, 6.36], "Ti102": [2.07, 7.3, 9.3], "Ti103": [7.72, 8.19, 8.07], "Ti104": [3.97, 6.92, 4.31], "Ti105": [6.11, 2.94, 8.19], "Ti106": [3.55, 4.41, 2.94], "Ti107": [5.35, 7.99, 10.91], "Ba108": [10.46, 6.39, 7.28]}}, "gap_in_hse06_ev": 4.22, "gap_in_r2scan_ev": 2.98, "levels": [{"charges": "0/−1", "above_valence_edge_in_hse06_ev": 2.74, "below_conduction_edge_in_hse06_ev": 1.47, "above_valence_edge_in_r2scan_ev": 1.95, "notes_on_hse06": ["Here the spin changes on the atoms beside the Ba, and hardly on the Ba itself."]}, {"charges": "−1/−2", "above_valence_edge_in_hse06_ev": 0.92, "below_conduction_edge_in_hse06_ev": 3.3, "above_valence_edge_in_r2scan_ev": 0.28, "notes_on_hse06": ["Here the spin changes on the atoms beside the Ba, and hardly on the Ba itself."]}, {"charges": "0/−2", "above_valence_edge_in_hse06_ev": 1.83, "below_conduction_edge_in_hse06_ev": 2.39, "above_valence_edge_in_r2scan_ev": 1.11}], "vertical_levels": [{"from_charge": "−1", "to_charge": "−2", "above_valence_edge_in_hse06_ev": 2.66, "below_conduction_edge_in_hse06_ev": 1.56}], "states_in_hse06": [{"charge": "0", "unpaired_electrons": 0, "carriers": "on or beside the defect", "lowest_of_the_charges_tried_at_fermi_levels": "below 1.83 eV", "formation_energy_in_r2scan_ev": 5.25, "bonds_of_the_added_Ba": "O at 2.54, O at 2.61, O at 2.67, O at 2.67, O at 2.72, O at 2.78, O at 2.89, O at 2.99, O at 3.08, O at 3.10 Å", "new_bonds_between_anions": ["O19–O23 at 1.40 Å"], "other_minima": [{"uncorrected_energy_over_this_in_hse06_ev": 0.78, "unpaired_electrons": 0}], "unpaired_electrons_tried_in_either_method": [0, 2], "starts": {"HSE06": 2, "r²SCAN": 27}, "largest_force_ev_per_angstrom": 0.014, "relaxed_positions_of_atoms_that_moved_over_0.15_angstrom": {"O1": [3.77, 9.53, 5.18], "O2": [3.72, 8.45, 9.62], "O4": [6.91, 2.13, 3.2], "O5": [7.42, 2.37, 9.06], "O6": [6.47, 9.98, 5.37], "O7": [9.2, 10.0, 0.24], "O8": [8.41, 7.08, 4.42], "O9": [8.65, 0.46, 4.95], "O10": [9.66, 1.65, 10.47], "O13": [7.51, 6.62, 6.79], "O14": [5.49, 8.02, 3.7], "O16": [1.31, 0.16, 4.79], "O17": [9.49, 4.81, 6.08], "O18": [6.23, 1.44, 6.87], "O19": [11.98, 8.2, 4.83], "O21": [2.22, 2.95, 3.35], "O23": [2.44, 7.35, 5.44], "O24": [4.94, 3.39, 2.86], "O27": [8.57, 9.0, 6.4], "O28": [0.62, 9.99, 6.89], "O29": [5.86, 10.51, 2.21], "O30": [3.13, 0.54, 7.38], "O31": [9.67, 4.16, 9.04], "O32": [1.64, 4.85, 6.57], "O35": [1.26, 2.47, 0.93], "O36": [4.17, 1.6, 0.88], "O37": [5.07, 1.42, 9.06], "O38": [8.92, 7.45, 8.85], "O39": [0.63, 6.25, 9.22], "O41": [7.01, 1.01, 0.41], "O43": [9.81, 7.32, 0.22], "O44": [-0.33, 9.03, 3.77], "O45": [6.29, 5.57, 4.3], "O46": [0.73, 10.37, 1.66], "O47": [2.64, 3.44, 9.5], "O48": [2.33, 8.21, 7.72], "O49": [5.44, 9.94, 10.17], "O50": [8.11, 3.89, 4.14], "O52": [6.01, 7.52, 8.9], "O53": [3.98, 3.41, 7.3], "O54": [4.55, 6.7, 6.31], "O55": [10.39, 4.86, 0.54], "O57": [2.58, 0.98, 9.74], "O58": [6.98, 8.45, 0.48], "O59": [4.26, 8.46, 1.14], "O61": [3.04, 8.07, 3.25], "O62": [1.27, 7.99, 1.76], "O63": [1.0, 8.8, 10.17], "O64": [7.75, 8.82, 2.85], "O65": [1.76, 2.28, 6.04], "O66": [6.7, 4.1, 6.85], "O67": [8.77, 0.6, 2.4], "O69": [10.13, 2.4, 4.9], "O70": [6.67, 3.46, 1.08], "O71": [4.25, 1.51, 4.92], "O72": [0.22, 4.66, 3.81], "Ti73": [7.71, 0.27, 6.66], "Ti74": [0.33, 3.95, 5.38], "Ti75": [3.37, 5.03, 6.7], "Ti76": [0.54, 3.98, 2.01], "Ti77": [2.61, 1.47, 4.34], "Ti78": [2.67, 2.34, 11.13], "Ti79": [10.07, 1.21, 1.07], "Ti81": [4.91, 0.17, 6.06], "Ti82": [7.08, 7.02, 3.23], "Ti83": [5.76, 1.83, 1.67], "Ti84": [4.46, 7.63, 7.93], "Ti85": [8.69, 1.99, 3.69], "Ti86": [8.73, 9.1, 4.41], "Ti87": [9.71, 5.78, 10.17], "Ti88": [9.44, 2.47, 8.9], "Ti89": [4.0, 10.36, 9.05], "Ti90": [2.44, 2.19, 7.99], "Ti91": [2.25, 9.32, 6.22], "Ti93": [6.64, 0.71, 9.7], "Ti94": [6.72, 4.13, 3.0], "Ti95": [7.67, 9.96, 1.33], "Ti96": [1.46, 9.35, 3.17], "Ti97": [2.8, 6.9, 1.62], "Ti98": [10.66, 8.82, 0.35], "Ti99": [7.68, 5.21, 5.73], "Ti100": [4.48, 9.39, 2.7], "Ti101": [0.16, 1.09, 6.41], "Ti102": [1.93, 7.45, 9.46], "Ti103": [7.65, 8.07, 7.96], "Ti104": [4.12, 6.92, 4.4], "Ti105": [5.94, 3.02, 8.02], "Ba108": [10.47, 7.07, 6.71]}}, {"charge": "−1", "unpaired_electrons": 1, "carriers": "on or beside the defect", "formation_energy_in_r2scan_ev": 7.2, "correction_included_in_hse06_ev": -0.23, "bonds_of_the_added_Ba": "O at 2.50, O at 2.58, O at 2.62, O at 2.67, O at 2.83, O at 2.87, O at 2.90, O at 2.93, O at 3.00, O at 3.06 Å", "atoms_with_most_spin": [{"atom": "O43", "spin": 0.73, "from_the_added_atom_angstrom": 2.9, "bonds": "Ti at 1.93, Ti at 1.96, Ba at 2.87 Å"}, {"atom": "O39", "spin": 0.23, "from_the_added_atom_angstrom": 2.7, "bonds": "Ti at 1.81, Ti at 1.92, Ba at 2.67 Å"}], "other_minima": [{"uncorrected_energy_over_this_in_hse06_ev": -0.25, "unpaired_electrons": 1, "carriers": "some trapped elsewhere in the film"}, {"uncorrected_energy_over_this_in_hse06_ev": -0.07, "unpaired_electrons": 1, "carriers": "some trapped elsewhere in the film"}], "unpaired_electrons_tried_in_either_method": [1], "starts": {"HSE06": 4, "r²SCAN": 17}, "largest_force_ev_per_angstrom": 0.053, "relaxed_positions_of_atoms_that_moved_over_0.15_angstrom": {"O1": [3.37, 8.68, 5.69], "O2": [3.14, 8.76, 9.15], "O4": [7.06, 2.3, 3.19], "O5": [7.51, 2.3, 9.01], "O7": [8.95, 9.51, 0.31], "O8": [8.2, 6.81, 4.41], "O9": [8.83, 0.92, 4.99], "O13": [7.2, 7.08, 6.95], "O16": [0.94, 0.64, 4.04], "O17": [9.08, 5.2, 6.48], "O18": [6.22, 1.6, 6.78], "O19": [10.45, 7.29, 5.73], "O23": [2.17, 6.73, 4.79], "O24": [4.96, 3.42, 2.84], "O25": [3.65, 4.76, 4.81], "O26": [7.11, 5.72, 1.94], "O27": [8.65, 9.19, 5.91], "O28": [0.74, 9.96, 6.36], "O30": [3.4, 0.67, 7.54], "O31": [9.86, 3.85, 9.07], "O32": [1.49, 4.59, 6.6], "O33": [2.62, 6.46, 10.89], "O34": [4.13, 6.23, 2.7], "O35": [1.26, 2.45, 0.93], "O36": [4.26, 1.64, 0.87], "O37": [5.19, 1.42, 9.19], "O38": [7.22, 7.9, 9.79], "O39": [0.36, 6.17, 9.3], "O40": [3.09, 5.84, 8.52], "O41": [7.02, 0.91, 0.42], "O43": [9.79, 7.25, -0.45], "O46": [0.75, 10.39, 1.28], "O47": [2.62, 3.44, 9.55], "O48": [1.82, 7.67, 7.45], "O49": [5.44, 9.73, 10.12], "O50": [8.04, 4.08, 4.35], "O51": [7.44, 10.06, 8.21], "O52": [5.11, 7.33, 8.75], "O53": [3.95, 3.36, 7.35], "O54": [4.34, 6.49, 6.37], "O55": [10.35, 4.83, 0.73], "O56": [9.17, 1.12, 7.35], "O57": [2.59, 1.02, 9.81], "O60": [9.92, 2.87, 2.42], "O63": [0.79, 8.73, 9.95], "O65": [1.9, 1.92, 6.03], "O67": [8.94, 0.72, 2.32], "O69": [10.19, 2.96, 5.22], "O70": [6.72, 3.43, 1.04], "O72": [0.0, 5.08, 3.84], "Ti73": [7.7, 0.26, 6.34], "Ti74": [-0.08, 4.64, 5.62], "Ti75": [3.25, 4.89, 6.66], "Ti76": [0.6, 4.23, 2.4], "Ti77": [2.45, 1.61, 4.28], "Ti78": [2.72, 2.4, 11.18], "Ti79": [10.27, 1.5, 1.12], "Ti81": [4.9, 0.42, 6.22], "Ti83": [5.85, 1.83, 1.68], "Ti84": [3.76, 7.93, 7.46], "Ti85": [8.78, 2.33, 3.83], "Ti86": [9.33, 8.25, 4.58], "Ti87": [9.74, 5.25, 10.26], "Ti88": [9.48, 2.17, 8.89], "Ti89": [3.96, 10.38, 9.11], "Ti90": [2.43, 2.15, 8.06], "Ti91": [1.43, 8.21, 5.67], "Ti92": [3.73, 4.94, 10.14], "Ti93": [6.69, 0.65, 9.72], "Ti94": [6.69, 4.26, 3.1], "Ti95": [7.84, 9.99, 1.66], "Ti96": [1.54, 9.69, 2.84], "Ti97": [2.8, 7.07, 1.61], "Ti98": [10.65, 8.85, 0.21], "Ti99": [7.43, 5.57, 5.86], "Ti101": [0.13, 1.09, 6.25], "Ti102": [1.86, 7.18, 9.36], "Ti103": [6.5, 8.25, 8.14], "Ti104": [3.89, 7.01, 4.55], "Ti105": [5.96, 3.08, 8.07], "Ti107": [5.69, 7.93, 10.79], "Ba108": [9.62, 8.26, 8.03]}}, {"charge": "−2", "unpaired_electrons": 0, "lowest_of_the_charges_tried_at_fermi_levels": "above 1.83 eV", "formation_energy_in_r2scan_ev": 7.48, "correction_included_in_hse06_ev": -0.39, "bonds_of_the_added_Ba": "O at 2.51, O at 2.56, O at 2.61, O at 2.64, O at 2.85, O at 2.86, O at 2.93, O at 2.95, O at 3.12 Å", "unpaired_electrons_tried_in_either_method": [0, 2], "starts": {"HSE06": 3, "r²SCAN": 13}, "largest_force_ev_per_angstrom": 0.015, "relaxed_positions_of_atoms_that_moved_over_0.15_angstrom": {"O1": [3.36, 8.69, 5.72], "O2": [3.09, 8.78, 9.16], "O4": [7.05, 2.3, 3.24], "O5": [7.49, 2.3, 9.03], "O6": [6.35, 10.05, 5.44], "O7": [8.92, 9.63, 0.26], "O8": [8.19, 6.83, 4.42], "O9": [8.85, 0.91, 5.0], "O13": [7.17, 7.08, 6.94], "O16": [0.95, 0.63, 4.03], "O17": [9.08, 5.22, 6.47], "O18": [6.22, 1.6, 6.79], "O19": [10.45, 7.3, 5.72], "O23": [2.16, 6.74, 4.79], "O24": [4.97, 3.41, 2.86], "O25": [3.66, 4.78, 4.82], "O26": [7.11, 5.73, 1.94], "O27": [8.67, 9.19, 5.92], "O28": [0.73, 9.97, 6.37], "O30": [3.4, 0.67, 7.55], "O31": [9.79, 3.9, 9.08], "O32": [1.49, 4.6, 6.58], "O34": [4.15, 6.22, 2.71], "O36": [4.28, 1.63, 0.87], "O37": [5.19, 1.42, 9.2], "O38": [7.23, 7.89, 9.77], "O39": [0.36, 6.09, 9.22], "O40": [3.11, 5.82, 8.51], "O41": [6.99, 0.94, 0.43], "O43": [9.72, 7.14, -0.03], "O46": [0.71, 10.34, 1.31], "O47": [2.62, 3.44, 9.55], "O48": [1.8, 7.66, 7.45], "O49": [5.44, 9.72, 10.12], "O50": [8.08, 4.09, 4.33], "O51": [7.44, 10.06, 8.21], "O52": [5.09, 7.35, 8.78], "O53": [3.95, 3.36, 7.36], "O54": [4.34, 6.51, 6.38], "O55": [10.44, 4.69, 0.7], "O56": [9.15, 1.16, 7.36], "O57": [2.58, 1.02, 9.82], "O60": [9.96, 2.84, 2.45], "O63": [0.69, 8.58, 9.98], "O65": [1.9, 1.92, 6.04], "O67": [8.91, 0.74, 2.35], "O69": [10.19, 2.96, 5.23], "O70": [6.74, 3.43, 1.08], "O72": [0.01, 5.06, 3.83], "Ti73": [7.72, 0.26, 6.36], "Ti74": [-0.09, 4.64, 5.61], "Ti75": [3.25, 4.9, 6.68], "Ti76": [0.64, 4.19, 2.41], "Ti77": [2.45, 1.6, 4.3], "Ti78": [2.73, 2.39, 11.19], "Ti79": [10.28, 1.45, 1.14], "Ti81": [4.9, 0.41, 6.24], "Ti83": [5.84, 1.83, 1.71], "Ti84": [3.73, 7.92, 7.49], "Ti85": [8.79, 2.31, 3.83], "Ti86": [9.34, 8.27, 4.57], "Ti87": [9.76, 5.34, 10.34], "Ti88": [9.49, 2.23, 8.91], "Ti89": [3.94, 10.36, 9.12], "Ti90": [2.44, 2.15, 8.07], "Ti91": [1.43, 8.24, 5.68], "Ti93": [6.69, 0.65, 9.73], "Ti95": [7.85, 10.01, 1.62], "Ti96": [1.57, 9.68, 2.82], "Ti97": [2.81, 7.06, 1.61], "Ti98": [10.52, 8.66, 0.26], "Ti99": [7.42, 5.58, 5.85], "Ti102": [1.78, 7.12, 9.35], "Ti103": [6.48, 8.26, 8.13], "Ti104": [3.88, 7.01, 4.56], "Ti105": [5.97, 3.07, 8.09], "Ti107": [5.69, 7.92, 10.78], "Ba108": [9.58, 8.16, 8.02]}}]}